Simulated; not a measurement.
{"formula": "Li2MnNpS4", "space_group": "P2/m", "property": "refractive index and optical absorption", "method": {"name": "r²SCAN by independent particles, moved to HSE06's gap, without excitons, local fields, phonons or spin–orbit coupling", "program": "dft", "known_error": "We have no test on magnets, and in our tests on 54 other crystals with direct gaps over 1.2 eV, it missed the refractive index measured below the gap by 3% on average."}, "notes": ["Spin–orbit coupling, which is left out, splits a partly filled f shell, and may change the gap and this spectrum markedly.", "The onsets share the error of HSE06's gap. We have no test on such magnets, and in our tests on four magnetic dioxides of actinides HSE06 missed the measured gap by 0.3 eV on average.", "The remaining notes are on the crystal's structure and ground state.", "A partly filled 5f shell has several states in r²SCAN, and a calculation can end in one that is up to 0.1 eV per atom above the lowest, with another gap and another ranking of the magnetic orders.", "The ground state's moments on neptunium are the spins alone, without the orbital moments that spin–orbit coupling brings. The real moments on neptunium, and their order, may be quite different, or they may vanish.", "r²SCAN puts the filled 5f levels of neptunium too high and the empty ones too low, so the real gap may be much wider than r²SCAN's.", "r²SCAN can choose the wrong magnetic order, or give one to a crystal that really has none."], "caution": "Some of these results are doubtful; see the notes after them.", "values": {"refractive_index_at_long_wavelengths": 2.51, "electronic_permittivity": 6.28, "refractive_index_at_589_nm": 3.09, "refractive_index_at_589_nm_by_polarisation": {"at 37° from c": 2.7, "along b": 3.04, "at 18° from a": 3.48}, "birefringence_at_long_wavelengths": 0.242, "birefringence_at_589_nm": 0.781, "abbe_number": null, "onset_of_direct_absorption_at_1_per_μm_eV": 2.05, "onset_above_band_gap_eV": 0.25, "onset_of_direct_absorption_at_10_per_μm_eV": 2.32, "direct_absorption_at_589_nm_per_μm": 6.2, "efficiency_of_an_ideal_solar_cell_0.5_μm_thick_by_direct_absorption_percent": 19.9}, "structure": {"cell": {"a": 6.446, "b": 3.859, "c": 6.498, "beta": 108.81}, "sites": [["Li", "1a", 0, 0, 0], ["Li", "1e", 0.5, 0.5, 0], ["Mn", "1f", 0, 0.5, 0.5], ["Np", "1g", 0.5, 0, 0.5], ["S", "2m", 0.238, 0, 0.7393], ["S", "2n", 0.2456, 0.5, 0.2489]], "relaxed_in": "r²SCAN", "starting_structure": "a calculated one from the Alexandria database"}, "ground_state": {"method": "r²SCAN", "program": "dft", "energy_above_hull_meV_per_atom": 12, "magnetic_order": "antiferromagnetic"}, "notes_on_the_results": {"notes": ["Every transition is moved up by 1.10 eV, which makes the least direct gap 1.93 eV, as in HSE06. The band gap in HSE06 is 1.81 eV, and without phonons nothing is absorbed between the two.", "The transition across r²SCAN's least direct gap is weak: its Kane energy 2|p|²/m is 0.02 eV, as a mean over polarisations. No transition at that point up to 3.0 eV higher has a mean Kane energy of 1 eV.", "Some polarisation reaches 1 per μm at 1.96 eV, and at 2.10 eV all of them do, a spread of 0.15 eV. The first polarisation lies along b and the last at 46° from c, 90° apart.", "Up to 9 eV, the mean ε₂, smoothed by 0.1 eV, has peaks of 2.3 at 2.4 eV, 2.2 at 2.9 eV and 6.2 at 5.4 eV.", "Light of 589 nm lies above the direct gap, so the index there is the real part of a complex one, which we haven't tested and which can change fast with the wavelength. The mean index doesn't rise from 656 nm to 486, where it is 2.77 and 2.62, so it has no Abbe number.", "Sunlight (AM1.5G) offers 19.5 mA/cm² above the band gap of 1.81 eV, of which a film 500 nm thick on a mirror, with no reflection at its front, absorbs 14.4 by direct transitions. With only the radiative loss of a perfect absorber with that gap, a film's efficiency would be 19.9%. That is as uncertain as the absorption near the edge.", "The shift exceeds the gap that it corrects, so the strength of the absorption near the edge is uncertain. Where that absorption is strong, the index is uncertain too, even at long wavelengths. In a magnet one shift for all transitions is crude, and those within an ion's own shell, which colour many such crystals, are missing. Its magnetic order, with its orbitals, has less symmetry than the given structure, and so adds to any difference between polarisations. Domains, or warmth, would average that part out. With Np, spin–orbit coupling could lower the edge by anything from almost nothing to about 1.2 eV, and no value from this spectrum is corrected for that. If p, d or f levels of Np form a band edge, spin–orbit coupling mixes them, which can brighten a weak or forbidden transition, though not one that parity forbids, and can shrink the spread between polarisations. r²SCAN misplaces the f levels of Np, so the transitions from or to them are unreliable.", "The remaining notes are on the crystal's structure and ground state.", "In its magnetic order, a distortion shifts atoms by up to 0.01 Å, which is averaged out in the structure that is given."]}, "run_times": {"this_property": ["HSE06 single point with band energies, 2 runs (16 atoms, 30 k-points, bands at 9 k-points, spin-polarised): 9.9 to 15 min each on 16 vCPUs.", "PBEsol+U single point, 3 runs (16 atoms, 8 k-points, spin-polarised): 10 s to 1.9 min each on 4 vCPUs (Intel Xeon), summing to 2.6 min.", "PBEsol+U search for the lowest filling of the orbitals (16 atoms, 8 k-points, spin-polarised, light settings): 4.0 min on 4 vCPUs (Intel Xeon).", "r²SCAN single point with independent-particle optics, 2 runs (16 atoms, 140 k-points, spin-polarised): 78 s (1 k-point for the optics, 57 empty bands) and 12 min (94 empty bands, k·p interpolation between the k-points) on 16 vCPUs (Intel Xeon).", "Together these used 11 vCPU-hours."]}}